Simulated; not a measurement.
{"formula": "ZnFe3O(PO4)3", "space_group": "P2_1/m", "property": "Bader charges", "method": {"name": "r²SCAN+U (U = 2.5 eV on Fe), with Bader's analysis of the density", "program": "our DFT code", "known_error": "In our tests on over 100 crystals, our DFT code's and VASP's mean charges of an element differed by 0.01 e in the median, and by about 0.3 e at most, in perchlorates, where our DFT code's match a calculation with all the electrons."}, "notes": ["Sites are numbered by element in the order of the structure's list, and are given only where an element's atoms differ by 0.05 e or more.", "A Bader charge is not an oxidation state: in a salt it's usually smaller, and in an alloy it also counts how the atoms share the space.", "Our own script averages the atoms' charges, and gives any maximum of the density on a bond between two like atoms of a non-metal or metalloid to those atoms.", "The remaining notes are on the crystal's structure and ground state.", "In our tests on oxides, the gap in r²SCAN with a U missed measured ones by 0.5 eV on average, and was about as often too wide as too narrow.", "r²SCAN+U can choose the wrong magnetic order, or give one to a crystal that really has none."], "values": {"mean_charges_e": {"Zn": 1.47, "Fe": 2.0, "P": 3.88, "O": -1.47}, "charges_of_unlike_sites_e": {"O1": -1.48, "O2": -1.2, "O3": -1.49, "O4": -1.5, "O5": -1.48, "O6": -1.49, "O7": -1.51, "O8": -1.5, "O9": -1.48, "O10": -1.51}, "mean_basin_volumes_Å3": {"Zn": 10.4, "Fe": 8.2, "P": 2.8, "O": 14.5}}, "structure": {"cell": {"a": 7.602, "b": 6.325, "c": 9.855, "beta": 102.44}, "sites": [["Zn", "2e", 0.3729, 0.25, 0.7983], ["Fe", "2a", 0, 0, 0], ["Fe", "2e", 0.3465, 0.25, 0.2223], ["Fe", "2e", 0.7875, 0.25, 0.4149], ["P", "2e", 0.2198, 0.25, 0.5105], ["P", "2e", 0.6741, 0.25, 0.0906], ["P", "2e", 0.7361, 0.25, 0.7461], ["O", "2e", 0.0338, 0.25, 0.4133], ["O", "2e", 0.1236, 0.25, 0.1033], ["O", "2e", 0.3607, 0.25, 0.4223], ["O", "2e", 0.4905, 0.25, -0.0082], ["O", "2e", 0.6172, 0.25, 0.235], ["O", "2e", 0.7865, 0.25, 0.6051], ["O", "2e", 0.9123, 0.25, 0.8604], ["O", "4f", 0.2139, 0.5491, 0.9133], ["O", "4f", 0.247, 0.0634, 0.6153], ["O", "4f", 0.3809, 0.5608, 0.2333]], "relaxed_in": "r²SCAN+U (U = 2.5 eV on Fe)", "starting_structure": "a calculated one from the Materials Project"}, "ground_state": {"method": "r²SCAN+U", "program": "our DFT code", "energy_above_hull_meV_per_atom": 40, "magnetic_order": "ferrimagnetic"}, "run_times": {"this_property": ["Our DFT code, r²SCAN+U single point with Bader charges (40 atoms, 96 k-points, spin-polarised): 3.1 min on 16 vCPUs (Intel Xeon)."]}}